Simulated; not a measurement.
{"formula": "CuScO2", "space_group": "R-3m", "property": "phonon spectrum", "method": {"name": "harmonic phonons by finite displacements in r²SCAN", "program": "The DFT code for the forces and phonopy 4.13 for the interpolation, with our own scripts for the force constants and sums", "known_error": "In our tests of r²SCAN on insulators without moments, the highest optical frequency at Γ, without any longitudinal shift, was typically 1.3% from the measured one (91 crystals) and the entropy at 298 K 1.2% (62), with nine in ten within about 6 and 4%, but one soft polar mode was 30% too low."}, "notes": ["The force constants are from frozen waves at 8 distinct wavevectors, on a superlattice that is at least 12 Å across.", "The LO–TO splitting is from Born charges and ε∞ found by perturbation theory with r²SCAN.", "The optical frequencies at Γ are without the shift of the longitudinal modes.", "The sums over the modes are given whether or not the crystal survives to each temperature, and leave out anharmonicity and thermal expansion.", "An instability between the calculated wavevectors could be missed, as could a weak one to a uniform strain.", "The Debye temperature is that of a Debye spectrum with the same mean frequency, and can lie far from the usual one, which rests on the sound waves.", "The dispersion's lines are in the reciprocal axes of the conventional cell, and run from Γ up to the wave that doubles the primitive cell. A point with * is interpolated, which is least sure for the lowest branches, and can make a real mode imaginary. At ζ = 0 the longitudinal modes have their shift for that direction.", "Wavevectors q are in the reciprocal axes of the conventional cell.", "The remaining notes are on the crystal's structure and ground state.", "r²SCAN binds monovalent Cu in oxides too weakly against divalent Cu and the metal, by about 0.1 eV for each Cu atom in our test against measurement. So it makes Cu₂O unstable against CuO and Cu, though the real one is stable.", "r²SCAN puts Cu's and Ag's filled d levels too high, so such a compound's gap is typically 0.8 to 1.5 eV too narrow, and can close."], "values": {"has_imaginary_modes": false, "highest_frequency_cm-1": 747, "optical_frequencies_at_gamma_cm-1": [138, 138, 344, 354, 354, 391, 391, 629, 700], "highest_longitudinal_frequency_at_gamma_cm-1": 747, "frequencies_at_zone_boundary_cm-1": {"q = (0, 1/2, 1)": [44, 95, 123, 213, 215, 361, 383, 386, 443, 488, 620, 654], "q = (0, 0, 3/2)": [52, 52, 107, 107, 235, 270, 335, 335, 409, 409, 709, 745], "q = (1/2, 0, 1/2)": [60, 95, 146, 209, 210, 356, 368, 383, 451, 504, 616, 657]}, "dispersion_cm-1": {"(ζ, 0, 0)": {"ζ = 0": [0, 0, 0, 138, 141, 344, 354, 391, 391, 554, 629, 700], "ζ = 3/8*": [67, 92, 109, 197, 241, 354, 372, 379, 400, 530, 634, 647], "ζ = 3/4": [80, 98, 155, 166, 245, 286, 349, 393, 399, 506, 621, 703], "ζ = 9/8*": [79, 88, 127, 141, 184, 302, 340, 400, 404, 434, 666, 727], "ζ = 3/2": [44, 95, 123, 213, 215, 361, 383, 386, 443, 488, 620, 654]}, "(ζ, ζ, 0)": {"ζ = 0": [0, 0, 0, 138, 141, 344, 354, 391, 391, 554, 629, 700], "ζ = 1/6*": [78, 82, 91, 196, 273, 296, 370, 386, 389, 540, 635, 658], "ζ = 1/4": [71, 81, 116, 216, 279, 363, 370, 391, 398, 519, 626, 643], "ζ = 1/3*": [68, 76, 126, 202, 348, 355, 357, 395, 405, 508, 609, 649], "ζ = 1/2": [44, 95, 123, 213, 215, 361, 383, 386, 443, 488, 620, 654]}, "(0, 0, ζ)": {"ζ = 0": [0, 0, 0, 138, 138, 354, 354, 369, 391, 391, 700, 747], "ζ = 3/8*": [16, 16, 68, 134, 134, 351, 351, 361, 395, 395, 701, 747], "ζ = 3/4*": [32, 32, 125, 125, 133, 338, 343, 343, 402, 402, 705, 746], "ζ = 9/8*": [46, 46, 113, 113, 194, 303, 337, 337, 407, 407, 708, 745], "ζ = 3/2": [52, 52, 107, 107, 235, 270, 335, 335, 409, 409, 709, 745]}}, "density_of_states": {"bin_width_cm-1": 40, "percent_of_modes": [0, 9, 10, 7, 4, 8, 3, 3, 8, 18, 5, 1, 5, 2, 0, 8, 6, 2, 1]}, "mean_frequency_cm-1": 335, "mean_frequency_by_element_cm-1": {"Cu": 154, "Sc": 271, "O": 457}, "debye_temperature_of_the_mean_frequency_K": 642, "widest_gap_cm-1": 49, "branch_groups": [{"branches": 10, "range_cm-1": [0, 554], "kinetic_energy_percent": {"O": 42, "Sc": 30, "Cu": 28}}, {"branches": 2, "range_cm-1": [603, 747], "kinetic_energy_percent": {"O": 90}}], "zero_point_energy_meV_per_atom": 62.3, "vibrational_free_energy_meV_per_atom": {"50 K": 62, "100 K": 60, "200 K": 49, "298 K": 30, "600 K": -63, "1000 K": -244}, "vibrational_entropy_J_per_K_mol_atoms": {"50 K": 2.1, "100 K": 6.3, "200 K": 14.6, "298 K": 21.7, "600 K": 36.9, "1000 K": 49.1}, "isochoric_heat_capacity_J_per_K_mol_atoms": {"50 K": 4.0, "100 K": 8.6, "200 K": 15.7, "298 K": 19.5, "600 K": 23.3, "1000 K": 24.3}, "isochoric_specific_heat_at_298_K_J_per_g_K": 0.556, "mean_on_site_force_constant_N_per_m": {"Cu": 170, "Sc": 236, "O": 218}, "rms_displacement_along_one_axis_at_298_K_Å": {"Cu": 0.12, "Sc": 0.075, "O": 0.077}, "rms_displacement_along_one_axis_at_0_K_Å": {"Cu": 0.052, "Sc": 0.043, "O": 0.053}, "rms_displacement_by_axis_at_298_K_Å": {"Cu": {"c": 0.066, "perpendicular to c": 0.14}, "Sc": {"c": 0.094, "perpendicular to c": 0.064}, "O": {"c": 0.07, "perpendicular to c": 0.08}}}, "structure": {"cell": {"a": 3.216, "c": 17.031}, "sites": [["Cu", "3a", 0, 0, 0], ["Sc", "3b", 0, 0, 0.5], ["O", "6c", 0, 0, 0.107]], "relaxed_in": "r²SCAN", "starting_structure": "a measured one from the Crystallography Open Database"}, "ground_state": {"method": "r²SCAN", "program": "dft", "energy_above_hull_meV_per_atom": 12, "magnetic_order": "none"}, "notes_on_the_results": {"notes": ["The zone's boundary is listed only where a wave doubles the cell. The softest mode there has 92% of its kinetic energy on Cu, and moves the atoms mostly perpendicular to c. Cu moves furthest."]}, "run_times": {"this_property": ["r²SCAN single point, 19 runs: from 6 s (4 atoms, 512 k-points) to 27 s (8 atoms, 256 k-points) on 4 vCPUs (AMD EPYC), summing to 6.3 min.", "r²SCAN single point, 15 runs (16 atoms, 128 k-points): 12 to 27 s each on 16 vCPUs, summing to 4.0 min.", "r²SCAN DFPT permittivity and Born charges with their ground state (4 atoms, 338 k-points, further k-points of its own for the field's response): 11 s on 4 vCPUs (AMD EPYC).", "phonopy, phonon spectrum and thermal properties from given force constants (4 atoms): 3 s on 4 vCPUs (AMD EPYC).", "phonopy, phonon density of states from given force constants (4 atoms): 2 s on 4 vCPUs (AMD EPYC).", "phonopy, phonon dispersion from given force constants (4 atoms): 2 s on 4 vCPUs (AMD EPYC).", "Together these used 90 vCPU-minutes."]}}